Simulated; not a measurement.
{"material": "amorphous SiO₂/largely crystalline HfO₂ with an oxide layer of 75% P and 25% Ge", "family": "dipole layers between amorphous silica and largely crystalline hafnia", "design": {"dopant": "P", "codopant": "Ge", "share": 25}, "added_cations_1e14_per_cm2": {"Ge": 1.81, "P": 5.44}, "method": "Learned potentials made this structure. NEP89 quenched the two films, and PET-MAD relaxed them, and then, with every mass set to 25 u, melted the middle of the stack at 5000 K, held it at 3200 K for 4.5 ps, cooled it to 1400 K in 9 ps and then to 100 K, and relaxed it. r²SCAN at 500 eV (PAW, Γ point, dipole correction) then relaxed it for up to 12 steps, towards 0.12 eV/Å. Atoms tagged 0 stayed where the potentials put them, and those tagged 2 moved as one body. The undoped stacks' and crystalline oxides' values were calculated beforehand in the DFT code, with the same PAW files. A threshold shift is the vacuum step of a blank, which is the same stack with a layer of HfO₂, less this stack's. In trials with P alone, no chain of bonds joined the silica to the hafnia in 3 of 16 cells. The shift of such a cell is that of two separate faces with the oxide between them, and not of a bonded gate stack.", "check_against_measurements": "This method missed its check: for six elements, differences between mean shifts were 0.32 V off, where 0.25 was allowed and predicting no change gives 0.44. That supports a large change's direction, and not its size. The other quantities are unchecked. No measured shift was compared for Ge. No measured shift was compared for P.", "limits": "There is no silicon channel, gate metal or fixed charge, and the layer was put at the interface by hand. The potentials have no explicit long-range electrostatics. PET-MAD's energies favour large dipoles more than r²SCAN's do, so it probably exaggerates differences between layers. The slab's free faces can set its gap. The melt's height is fixed by an assumed volume for each oxide, which the added thickness mostly repeats.", "note": "This is one small glass. Its step scatters from glass to glass by 0.6 to 1.2 V, depending on the layer, so only the mean of many is a prediction. A state's shares are as the DFT code divides it among the atoms, and another division would give other shares.", "zero_of_the_shifts": "The blank only adds HfO₂ to HfO₂, which should shift nothing, yet its vacuum step lies 0.26 ± 0.05 V from that of the stack with no layer, for an unknown cause. So the zero of these shifts is unsure by about that much, and those from the blank were mostly more negative than the measured ones. This layer's mean shift is negative from the blank and positive from the stack with no layer, so the calculation doesn't show which way it moves a threshold.", "threshold_shift_of_all_cells_V": {"mean": -0.185, "standard_error": 0.107, "cells": 119, "mean_from_the_stack_with_no_layer": 0.08}, "r2SCAN": {"vacuum_step_hafnia_less_silica_eV": -0.919, "slab_gap_eV": 3.993, "highest_filled_state_shares": {"Si": 0.0, "O": 0.94, "Hf": 0.05, "P": 0.0, "Ge": 0.0}, "lowest_empty_state_shares": {"Si": 0.0, "O": 0.46, "Hf": 0.42, "P": 0.01, "Ge": 0.11}, "threshold_shift_V": -0.994, "largest_force_left_eV_per_angstrom": 0.109, "dopants": {"Ge": {"effective_coordination_number": 4.05, "oxygen_bond_angstrom": 1.781, "share_of_its_oxygens_on_Si": 0.0, "share_of_its_oxygens_on_Hf": 0.67}, "P": {"effective_coordination_number": 3.86, "oxygen_bond_angstrom": 1.537, "share_of_its_oxygens_on_Si": 0.32, "share_of_its_oxygens_on_Hf": 0.36}}, "Si_O_Si_bridges": 43, "oxygens_on_one_Si": 10, "O_O_bonds": 0}, "structure_from_the_learned_potentials": {"cell_angstrom": [10.5, 10.5, 30.0], "elements": "Si Si O O O O Si Si O Si Si Si O O Si O O O O O Si Si Si O Si Si O O Si Si O Si O O O O O Si Si O O O O O O O O O O O Si O Si O O O Si O O O Si O O O O O O O O Si Si O O O O O O O O Hf Hf O Hf Hf O O Hf O O Hf Hf O O O Hf O O O O O O O Hf O O Hf Hf Hf Hf O O Hf Hf O O O Hf Hf O O O O O O Hf O O Hf Hf O O O O Hf O O Hf O O O Hf O Hf O O O O P O Ge O O O P O O P P O O O O O P P Ge O O O O O", "tags": "010100010111011111010101011000001110111100011011101101011010000110011010122222112222222112211212121211111112222112212221112122121212211111221111111111111111111111111111111", "positions_angstrom": [[0.085, 1.847, 6.271], [0.983, 8.094, 9.271], [5.733, 1.923, 8.934], [0.193, 6.118, 15.213], [9.48, 2.924, 5.64], [9.494, 8.159, 6.211], [8.336, 3.964, 6.267], [1.042, 9.683, 11.99], [6.788, 7.422, 5.981], [3.09, 3.136, 11.403], [7.025, 1.744, 9.902], [3.559, 0.625, 13.143], [6.843, 3.628, 5.692], [3.338, 7.177, 11.66], [4.888, 7.542, 11.281], [3.436, 4.553, 12.112], [5.753, 6.448, 12.121], [10.348, 0.366, 12.037], [8.656, 5.58, 6.162], [7.424, 6.116, 14.41], [0.212, 9.227, 6.562], [0.324, 4.082, 11.177], [4.4, 2.756, 8.539], [9.486, 4.072, 12.096], [8.275, 7.118, 6.643], [8.628, 7.116, 9.775], [1.254, 8.949, 10.605], [4.267, 8.167, 5.2], [3.259, 9.254, 5.95], [3.869, 7.798, 8.318], [1.657, 8.867, 5.839], [5.261, 3.991, 5.953], [6.25, 0.63, 15.703], [8.126, 5.77, 10.566], [8.46, 4.569, 16.138], [4.216, 2.88, 5.328], [5.723, 8.865, 11.72], [5.502, 9.911, 14.993], [6.184, 5.544, 13.397], [3.628, 3.218, 9.873], [1.594, 2.156, 5.722], [10.28, 0.24, 6.075], [2.362, 7.375, 8.746], [4.816, 7.727, 9.654], [2.528, 10.103, 12.431], [8.092, 7.309, 8.263], [8.451, 1.45, 9.185], [3.784, 1.906, 12.181], [7.354, 3.189, 10.562], [3.715, 9.208, 7.52], [8.013, 4.375, 11.449], [8.069, 8.452, 10.529], [5.203, 6.975, 5.879], [6.992, 4.358, 12.69], [8.313, 3.641, 7.847], [6.363, 8.593, 15.36], [7.189, 9.483, 11.424], [0.012, 2.103, 7.873], [10.255, 7.088, 9.616], [4.516, 6.73, 7.319], [3.172, 1.799, 5.999], [5.078, 5.465, 5.253], [3.427, 1.845, 7.61], [1.142, 5.5, 11.432], [10.134, 3.747, 9.737], [3.462, 0.288, 5.443], [4.916, 3.97, 7.565], [2.81, 9.457, 17.51], [6.847, 0.456, 10.853], [9.313, 2.744, 8.741], [2.519, 5.891, 12.243], [0.502, 9.185, 8.181], [10.373, 0.307, 17.772], [4.247, 4.362, 22.988], [1.771, 2.607, 24.745], [4.58, 6.112, 24.799], [9.83, 2.605, 24.8], [1.771, 6.109, 24.746], [7.885, 6.228, 20.977], [6.415, 7.962, 17.272], [3.137, 9.609, 23.272], [7.02, 9.61, 24.744], [5.725, 7.858, 24.374], [0.473, 4.354, 24.375], [4.247, 0.86, 22.988], [1.72, 7.86, 22.787], [0.472, 7.856, 24.374], [2.95, 6.175, 21.132], [8.115, 2.493, 21.157], [0.476, 0.855, 24.375], [8.388, 9.608, 23.272], [3.958, 9.3, 15.332], [3.73, 4.45, 18.337], [9.5, 0.856, 22.987], [5.895, 1.385, 17.498], [6.97, 7.855, 22.787], [5.251, 4.937, 20.366], [1.771, 9.607, 24.745], [8.151, 9.653, 21.12], [7.021, 6.111, 24.747], [7.574, 0.591, 18.868], [10.473, 8.371, 19.501], [4.292, 3.006, 19.828], [5.528, 9.66, 20.78], [2.604, 9.884, 20.846], [1.482, 7.667, 20.753], [7.092, 4.145, 20.596], [3.136, 6.111, 23.273], [5.722, 0.858, 24.375], [4.579, 9.608, 24.799], [7.018, 2.607, 24.744], [4.113, 9.484, 19.232], [9.409, 6.567, 19.431], [9.83, 6.106, 24.797], [1.72, 4.358, 22.789], [0.093, 8.853, 13.097], [8.386, 2.605, 23.273], [8.387, 6.106, 23.272], [4.577, 2.612, 24.8], [5.448, 7.514, 19.281], [4.587, 1.05, 19.264], [7.936, 8.178, 18.939], [9.497, 4.354, 22.988], [2.744, 2.355, 21.06], [3.137, 2.61, 23.272], [6.97, 0.858, 22.788], [5.45, 2.592, 21.401], [5.722, 4.36, 24.376], [4.443, 4.62, 16.216], [6.967, 4.36, 22.789], [6.321, 2.783, 19.159], [1.72, 0.86, 22.787], [9.498, 7.857, 22.985], [6.84, 8.109, 20.712], [0.021, 5.626, 18.025], [8.34, 4.705, 18.97], [6.607, 1.076, 20.675], [0.032, 0.527, 20.544], [4.248, 7.86, 22.986], [9.83, 9.606, 24.799], [9.277, 10.038, 19.354], [0.198, 6.198, 20.814], [3.952, 6.126, 19.411], [2.834, 7.816, 19.3], [2.536, 5.524, 16.112], [4.234, 7.407, 16.953], [2.242, 6.342, 13.769], [7.675, 5.895, 15.912], [5.005, 0.039, 13.546], [9.448, 4.355, 17.619], [2.694, 1.011, 14.488], [5.636, 3.162, 16.66], [9.548, 0.279, 14.547], [2.874, 1.823, 15.79], [5.555, 9.68, 17.814], [1.656, 1.763, 18.854], [0.648, 1.601, 17.731], [1.632, 6.344, 15.23], [8.133, 9.701, 12.76], [1.382, 1.75, 16.35], [1.99, 7.877, 15.74], [3.175, 3.225, 15.369], [1.469, 2.949, 11.441], [3.246, 8.498, 16.434], [9.571, 10.112, 13.258], [1.676, 0.95, 20.843], [4.998, 5.188, 14.378], [6.285, 5.849, 16.666], [10.047, 2.715, 17.655], [3.817, 1.26, 16.792], [8.296, 7.094, 16.603]]}, "structure_after_r2SCAN": {"cell_angstrom": [10.5, 10.5, 30.0], "elements": "Si Si O O O O Si Si O Si Si Si O O Si O O O O O Si Si Si O Si Si O O Si Si O Si O O O O O Si Si O O O O O O O O O O O Si O Si O O O Si O O O Si O O O O O O O O Si Si O O O O O O O O Hf Hf O Hf Hf O O Hf O O Hf Hf O O O Hf O O O O O O O Hf O O Hf Hf Hf Hf O O Hf Hf O O O Hf Hf O O O O O O Hf O O Hf Hf O O O O Hf O O Hf O O O Hf O Hf O O O O P O Ge O O O P O O P P O O O O O P P Ge O O O O O", "tags": "010100010111011111010101011000001110111100011011101101011010000110011010122222112222222112211212121211111112222112212221112122121212211111221111111111111111111111111111111", "positions_angstrom": [[0.085, 1.847, 6.271], [0.982, 8.114, 9.283], [5.733, 1.923, 8.934], [-0.172, 6.573, 15.055], [9.48, 2.924, 5.64], [9.494, 8.159, 6.211], [8.336, 3.964, 6.267], [0.976, 9.782, 11.942], [6.788, 7.422, 5.981], [3.017, 3.289, 11.334], [6.982, 1.816, 9.977], [3.397, 0.866, 13.119], [6.843, 3.628, 5.692], [3.252, 7.308, 11.672], [4.806, 7.636, 11.284], [3.331, 4.709, 12.05], [5.675, 6.515, 12.062], [10.239, 0.418, 11.955], [8.656, 5.58, 6.162], [7.116, 6.475, 14.498], [0.212, 9.227, 6.562], [0.248, 4.163, 11.134], [4.4, 2.756, 8.539], [9.432, 4.108, 12.078], [8.275, 7.118, 6.643], [8.583, 7.162, 9.794], [1.276, 9.013, 10.589], [4.267, 8.167, 5.2], [3.259, 9.254, 5.95], [3.869, 7.798, 8.318], [1.657, 8.867, 5.839], [5.261, 3.991, 5.953], [5.938, 1.044, 15.735], [8.084, 5.817, 10.583], [8.07, 4.951, 16.249], [4.216, 2.88, 5.328], [5.624, 8.958, 11.763], [5.258, 10.288, 15.024], [6.047, 5.72, 13.424], [3.604, 3.309, 9.823], [1.594, 2.156, 5.722], [10.28, 0.24, 6.075], [2.362, 7.375, 8.746], [4.796, 7.779, 9.658], [2.418, 10.294, 12.418], [8.092, 7.309, 8.263], [8.43, 1.529, 9.298], [3.717, 2.083, 12.121], [7.208, 3.253, 10.7], [3.715, 9.208, 7.52], [7.935, 4.461, 11.522], [7.951, 8.485, 10.512], [5.203, 6.975, 5.879], [7.003, 4.57, 12.833], [8.313, 3.641, 7.847], [6.106, 8.988, 15.441], [7.11, 9.525, 11.438], [0.012, 2.103, 7.873], [10.215, 7.169, 9.664], [4.516, 6.73, 7.319], [3.172, 1.799, 5.999], [5.078, 5.465, 5.253], [3.427, 1.845, 7.61], [1.042, 5.595, 11.353], [10.09, 3.812, 9.693], [3.462, 0.288, 5.443], [4.916, 3.97, 7.565], [2.324, 9.846, 17.331], [6.8, 0.511, 10.898], [9.313, 2.744, 8.741], [2.384, 6.026, 12.199], [0.502, 9.185, 8.181], [9.834, 0.828, 17.695], [3.639, 4.962, 22.953], [1.163, 3.207, 24.711], [3.972, 6.712, 24.765], [9.221, 3.205, 24.765], [1.163, 6.71, 24.712], [7.329, 6.813, 20.919], [5.971, 8.382, 17.334], [2.529, 10.209, 23.238], [6.412, 10.211, 24.709], [5.117, 8.458, 24.339], [-0.135, 4.954, 24.34], [3.639, 1.46, 22.954], [1.111, 8.46, 22.752], [-0.136, 8.456, 24.339], [2.388, 6.754, 21.079], [7.535, 3.07, 21.139], [-0.133, 1.455, 24.341], [7.78, 10.208, 23.238], [3.696, 9.683, 15.284], [3.267, 4.964, 18.262], [8.891, 1.456, 22.953], [5.467, 1.847, 17.483], [6.362, 8.456, 22.752], [4.678, 5.48, 20.325], [1.163, 10.207, 24.711], [7.581, 10.26, 21.083], [6.413, 6.711, 24.712], [7.052, 1.164, 18.835], [9.938, 8.973, 19.497], [3.758, 3.558, 19.773], [4.949, 10.204, 20.716], [2.024, 10.452, 20.836], [0.96, 8.263, 20.716], [6.541, 4.716, 20.56], [2.528, 6.711, 23.238], [5.114, 1.458, 24.34], [3.971, 10.208, 24.765], [6.409, 3.207, 24.71], [3.57, 10.066, 19.145], [8.896, 7.139, 19.401], [9.222, 6.706, 24.763], [1.112, 4.958, 22.755], [0.057, 8.938, 13.055], [7.778, 3.205, 23.239], [7.779, 6.706, 23.238], [3.969, 3.212, 24.766], [4.943, 7.99, 19.278], [4.112, 1.593, 19.213], [7.413, 8.761, 18.921], [8.889, 4.954, 22.954], [2.162, 2.948, 20.994], [2.529, 3.211, 23.238], [6.361, 1.458, 22.754], [4.875, 3.149, 21.367], [5.114, 4.96, 24.341], [4.026, 5.03, 16.155], [6.359, 4.96, 22.755], [5.794, 3.355, 19.136], [1.112, 1.461, 22.753], [8.89, 8.457, 22.951], [6.288, 8.69, 20.685], [-0.39, 6.181, 18.066], [7.967, 5.164, 19.031], [6.037, 1.646, 20.654], [-0.539, 1.215, 20.464], [3.64, 8.46, 22.951], [9.221, 10.206, 24.764], [8.751, 10.63, 19.328], [-0.354, 6.816, 20.809], [3.401, 6.665, 19.35], [2.33, 8.403, 19.271], [2.102, 5.926, 16.084], [3.8, 7.8, 16.927], [1.962, 6.486, 13.682], [7.278, 6.268, 16.014], [4.851, 0.31, 13.527], [9.111, 4.839, 17.707], [2.46, 1.376, 14.38], [5.194, 3.59, 16.612], [9.486, 0.368, 14.481], [2.503, 2.188, 15.697], [5.063, 10.127, 17.788], [1.331, 2.021, 18.746], [0.283, 2.001, 17.643], [1.277, 6.708, 15.098], [8.081, 9.694, 12.757], [1.004, 2.029, 16.239], [1.716, 8.26, 15.459], [2.734, 3.619, 15.324], [1.409, 3.051, 11.385], [2.867, 8.892, 16.31], [9.507, 10.167, 13.211], [1.125, 1.526, 20.803], [4.779, 5.412, 14.325], [5.853, 6.248, 16.687], [9.896, 3.286, 17.641], [3.434, 1.638, 16.718], [7.888, 7.44, 16.762]]}, "run_times": ["melt and quench of 2 cells with the learned potential PET-MAD, 64 runs (171 atoms): 2,592 to 8,457 s each on 4 vCPUs (AMD EPYC, Intel Xeon).", "r²SCAN relaxation, 127 runs (171 atoms): 116 to 1,870 s each on 16 vCPUs (AMD EPYC, Intel Xeon).", "HSE06 single point, 4 runs (171 atoms): 499 to 594 s each on 16 vCPUs (AMD EPYC)."]}